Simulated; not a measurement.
{"formula": "CaLaFe2O6", "space_group": "Pmn2_1", "property": "surface energy and band edges", "of": {"face": "(1 0 0)", "terminations": ["2 O, with 2 Fe at 0.27 Å beneath it as cut", "CaLaO2, with 2 O at 1.63 Å beneath it as cut"]}, "method": {"name": "r²SCAN on a slab, with HSE06 for the band edges that are marked so", "program": "dft", "known_error": "Magnets with a gap are untested, and on ten faces of other crystals ionisation energies were on average 0.8 eV too low in r²SCAN and 0.4 eV off in HSE06, and up to 1.7 and 1.1 too low."}, "notes": ["The slab was started in the crystal's magnetic order, and no other was tried at the face.", "The band edges given are the crystal's own.", "The surface stress is rough: in our test on one face of a metal, it went from 0.8 to 1.9 N/m with the mesh and the thickness.", "The moments are sizes, for each element's outermost atoms, however deep those lie. Each is within a sphere whose radius is about 0.4 of its atom's shortest bond, so a change in that bond at the face changes the value by that alone.", "The slab's two sides differ, so its energy and stress are their means, and any pair of numbers is in the order of the terminations.", "The slab's atoms weren't shaken in DFT, so any distortion that orders the orbitals at the face may have been missed. In our tests with a U on six faces whose ions have a choice of orbitals, shaking lowered two surface energies, by 12 and 23%.", "The slab is bare and stoichiometric. A learned potential (PET-OMat) chose its cut and starting positions, from which r²SCAN relaxed it, with its middle held. A reconstruction may have been missed.", "The remaining notes are on the crystal's structure and ground state.", "r²SCAN can choose the wrong magnetic order, or give one to a crystal that really has none."], "caution": "Some of these results are doubtful; see the notes after them.", "structure": {"cell": {"a": 7.607, "b": 5.527, "c": 5.417}, "sites": [["Ca", "2a", 0, 0.2043, 0], ["La", "2a", 0, 0.7161, 0.4844], ["Fe", "4b", 0.2474, 0.2486, 0.4889], ["O", "2a", 0, 0.2618, 0.5691], ["O", "2a", 0, 0.7604, 0.9335], ["O", "4b", 0.2115, 0.4534, 0.2109], ["O", "4b", 0.2174, 0.9611, 0.2662]], "relaxed_in": "r²SCAN", "starting_structure": "a calculated one from the Materials Project", "slab": {"atoms": 120, "thickness_A": 22.8, "surface_cell": {"a": 7.74, "b": 7.74, "gamma": 91.2}}}, "values": {"mean_surface_energy_J_per_m2": 1.3, "ionisation_energy_eV": [5.34, 3.03], "electron_affinity_eV": [5.08, 2.77], "ionisation_energy_hse06_eV": [6.08, 4.24], "electron_affinity_hse06_eV": [5.12, 3.28], "work_function_eV": [5.29, 2.98], "mean_tensile_surface_stress_averaged_over_directions_N_per_m": 2.1, "outer_atoms_move_out_from_slab_middle_A": [{"O": -0.26}, {"O": {"least": 0.07, "greatest": 0.19}, "Ca": -0.21, "La": -0.1}], "moment_within_spheres_of_topmost_atoms_μB": [{"Fe": {"least": 3.26, "greatest": 3.59}}, {"Fe": 3.64}], "their_moment_within_spheres_in_the_crystal_μB": [{"Fe": 3.42}, {"Fe": 3.42}]}, "ground_state": {"method": "r²SCAN", "program": "dft", "energy_above_hull_meV_per_atom": 5, "magnetic_order": "antiferromagnetic"}, "notes_on_the_results": {"notes": ["The slab has no gap. That may be because its faces have states of their own or charge passes between them, but also because its d or f electrons have filled other orbitals than in the crystal, so all its values are doubtful.", "HSE06 was run on a mesh that is coarse for a slab with no gap, so its band edges are less sure.", "The surface stress isn't converged with thickness: a thinner slab gives 2.7 N/m.", "The final run, on a finer mesh than the relaxation's, leaves forces of up to 0.09 eV/Å, so the moves are rough.", "The cut breaks 10.0 Ca–O (2.42 to 2.65 Å), 10.0 La–O (2.43 to 2.69 Å) and 6.7 Fe–O (1.89 to 1.98 Å) bonds per nm², for the two new faces together.", "In r²SCAN+U (U = 2.5 eV on Fe) the crystal is a metal. Here it's relaxed and cut without the U, which our slabs keep only for closed shells, or for magnets with a clear gap. The slab's d or f electrons may still have settled in other orbitals than the crystal's, which isn't checked directly.", "Another cut of this face, which the learned potential puts about as low or lower, wasn't calculated to the end or failed a check.", "The remaining notes are on the crystal's structure and ground state.", "In its magnetic order, a distortion strains the crystal by up to 0.2% and shifts atoms by up to 0.04 Å, which is averaged out in the structure that is given.", "Without a U, the gap in r²SCAN of a compound with moments on an open d shell can be several times too narrow."]}, "run_times": {"this_property": ["The learned potential PET-OMat, first guess at the structure, which DFT may not use (40 atoms): 10 s on 4 vCPUs (AMD EPYC).", "The learned potential PET-OMat, screening and relaxations of candidate slabs, 4 runs: from 1.9 min (at most 96 atoms, 1 face) to 8.2 min (at most 200 atoms, 8 faces) on 16 vCPUs (AMD EPYC), summing to 15 min.", "r²SCAN relaxation in a fixed cell, 6 runs (9 k-points, spin-polarised, cell with vacuum): from 2.1 min (80 atoms, 8 steps) to 16 min (120 atoms, 7 steps) on 16 vCPUs, summing to 53 min.", "r²SCAN single point, 16 runs (spin-polarised): from 32 s (40 atoms, 63 k-points) to 16 min (40 atoms, 441 k-points) on 16 vCPUs, summing to 80 min.", "r²SCAN single point, 2 runs (120 atoms, 49 k-points, spin-polarised, cell with vacuum): 14 to 16 min each on 32 vCPUs (Intel Xeon).", "r²SCAN single point with band energies, 5 runs (spin-polarised): from 37 s (40 atoms, 16 k-points, bands at 1 k-point) to 8.3 min (120 atoms, 12 k-points, bands at 14 k-points, cell with vacuum) on 16 vCPUs, summing to 22 min.", "HSE06 single point with band energies, 2 runs (40 atoms, 16 k-points, bands at 6 k-points, spin-polarised): 2.7 to 5.7 min each on 32 vCPUs (Intel Xeon).", "PBEsol+U single point, 2 runs (40 atoms, 9 k-points, spin-polarised): 39 to 54 s each on 4 vCPUs (Intel Xeon).", "PBEsol+U search for the lowest filling of the orbitals (40 atoms, 9 k-points, spin-polarised, light settings): 59 s on 4 vCPUs (Intel Xeon).", "HSE06 single point, 3 runs (80 atoms, spin-polarised, cell with vacuum): from 3.1 min (4 k-points) to 17 min (9 k-points) on 16 vCPUs, summing to 24 min.", "Together these used 72 vCPU-hours.", "These runs were for 4 cuts of its faces together."]}}